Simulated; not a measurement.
{"formula": "CuInHfS4", "space_group": "Imma", "property": "point defect", "of": {"defect": "Tb on In's site"}, "method": {"name": "r²SCAN supercell at one k-point, searched from several starting structures in PBEsol, corrected for its size, and set against HSE06's band edges, with the 4f electrons of Tb held in the core, as many as Tb³⁺ has", "program": "VASP 6.6.1, with our DFT code for the band edges and the permittivity, and pydefect 0.10.1 for the correction", "known_error": "This sort of defect wasn't checked systematically, but donors' levels deeper than 0.1 eV were 0.4 eV from measured ones on average, and anion vacancies' 0.6 eV; any level at which the 4f shell of Tb gains or loses an electron is missing, and so is any charge that needs one; formation energies were 0.5 eV off for Schottky and Frenkel pairs, nearly all in halides, and a like calculation of neutral oxygen vacancies was 0.8 eV off."}, "notes": ["Charges from +2 to −2 were calculated, in a supercell of 56 atoms whose images lie 10.4 Å apart. There, at one mean-value k-point, away from Γ, VASP relaxed 15 defect structures with PBEsol, and then, with r²SCAN, the best at each charge that the defect held. A relaxation stops, often at its first step in the second functional, once it is predicted to gain under 4 meV more in the first or 8 meV in the second, and that gain is counted. One that runs out of steps may have up to 50 meV left. The size correction (after Kumagai and Oba) uses a static permittivity of 16 to 31 by axis, from our DFT code's perturbation theory with r²SCAN. That functional gives this crystal a direct gap of only 0.54 eV, so the permittivity is a rough one, from a coarse k-mesh that avoids the points of high symmetry.", "The 4f electrons of Tb are held in the core, so any band edge, level or trapping that they would bring is left out.", "An electron that might trap itself beside it wasn't sought. Only the nearest neighbours are listed, so longer bonds may be left out.", "The remaining notes are on the crystal's structure and ground state.", "r²SCAN puts Cu's and Ag's filled d levels too high, so such a compound's gap is typically 0.6 to 1.1 eV too narrow, and can close."], "values": {"host_band_gap_eV": 1.3, "stable_charges": [0], "transition_levels": [], "formation_energy_with_fermi_level_at_valence_band_top_eV": {"0": 0.07}, "formation_energy_with_fermi_level_in_mid_gap_eV": 0.07, "growth_for_these_energies": {"favours_the_defect": "most", "chemical_potentials_from_elements_at_0_K_eV": {"Tb": -4.75, "In": -0.83}, "in_equilibrium_with": ["the phases into which the crystal would decompose, in its place", "solid CuInS₂ from the Materials Project", "solid TbCuS₂ from the Materials Project"]}}, "structure": {"cell": {"a": 7.321, "b": 7.398, "c": 10.643}, "sites": [["Cu", "4e", 0, 0.25, 0.6203], ["In", "4a", 0, 0, 0], ["Hf", "4c", 0.25, 0.25, 0.25], ["S", "8h", 0, 0.0093, 0.2546], ["S", "8i", 0.2469, 0.25, 0.0085]], "relaxed_in": "r²SCAN", "starting_structure": "a calculated one from the Alexandria database"}, "ground_state": {"method": "r²SCAN", "program": "our DFT code", "energy_above_hull_meV_per_atom": 26, "magnetic_order": "none"}, "notes_on_the_results": {"notes": ["Aligned by the mean electrostatic potential, HSE06's valence-band top lies 0.60 eV below r²SCAN's, and its conduction-band bottom 0.14 eV above r²SCAN's, whose gap is 0.56 eV with the supercell's settings. These values leave out spin–orbit coupling, which hardly changes the ground state's gap. Unless it is said below, a deep level stays put while those edges move, so its depth changes by that edge's shift.", "The defect is neutral at every Fermi level, with no level in the gap.", "At a charge of 0, it has 6 S at 2.71 to 2.75 Å, where In had 6 S at 2.59 to 2.71 Å.", "These energies put the crystal 26 meV per atom above its competing phases of other formulas, which is within the functional's error, so it is taken as level with them, which narrows the chemical potentials' range or fixes them."]}, "run_times": {"this_property": ["Our DFT code, r²SCAN single point (14 atoms, 45 k-points): 16 s on 4 vCPUs (Intel Xeon).", "Our DFT code, HSE06 single point (14 atoms, 4×4×4 k-mesh): 1.7 min on 16 vCPUs (Intel Xeon).", "Our DFT code, r²SCAN single point with band energies (14 atoms, 4×4×4 k-mesh, bands at 4 k-points): 14 s on 4 vCPUs (Intel Xeon).", "Our DFT code, r²SCAN DFPT permittivity and Born charges with their ground state (14 atoms, 3×3×3 k-mesh): 4.8 min on 16 vCPUs (Intel Xeon).", "Our DFT code, r²SCAN DFPT Γ-point phonons with their ground state (14 atoms, 3×3×3 k-mesh): 13 min on 16 vCPUs (Intel Xeon).", "pydefect, finite-size charge corrections, 12 runs: 2 to 3 s each on 4 vCPUs, summing to 32 s.", "Its runs, timed or not, include those on the perfect crystal, and any on an element, but not those behind its hull of competing phases."]}}